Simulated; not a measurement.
{"material": "LaOs2B2", "space_group": "Fddd (70)", "method": "Plane-wave PAW DFT in our DFT code, on a perfect, fully ordered crystal, which may really be disordered, or stable only at another pressure or temperature. The main method, r²SCAN, relaxed it at 0 K within its space group, and searched its primitive cell for a lower electronic or magnetic state. Its Fermi surface is in r²SCAN, PBEsol, LAK (the meta-GGA of Lebeda, Aschebrock and Kümmel), HSE06 and r²SCAN with spin–orbit coupling, all from that structure and any moments, with no further search. Spin–orbit coupling is left out unless it's named. The interpolated bands were cut into sheets at a row of energies, for a thermal mean at 295 K, and Chambers's formula was summed over the electrons' semiclassical orbits on them, without magnetic breakdown. Except in any section on phonons, the scattering isn't calculated. Every state is assumed to have either the same mean free path λ or the same relaxation time, whose size then cancels from the weak-field Hall coefficient.", "definitions": "The Hall tensor R is that of E = (R B) × J, and is negative for electrons. Its mean is a third of its trace. The Hall density is 1/|eR|, from that mean, and counts the carriers only for a single round pocket. ρλ is the resistivity times an equal path, and its mean is that of the mean conductivity. The Hall mobility is the size of the mean R over the mean resistivity, so in an anisotropic metal it mixes directions. It's left out where the anisotropy is extreme, or puts it above the mobility for every choice of axes. The ballistic conductance is per area of the named plane. x lies along a, y in the plane of a and b, and z at right angles to both.", "tests": "Our tests, as shares of a Hall tensor's largest component (or of 0.5e-10 m³/C, if that is more), for assumed scattering: in the main method, finer meshes and sheets moved about 4,000 metals' tensors at 0 K by a median 0.3%, about one in 100 by over 10%, and the worst by 56%. Our own sum over the triangles stands in for the orbits where the usual sheets failed, where ρλ differs over tenfold between directions, or where the tensors at 0 and 295 K lie very far apart. In PBEsol, VASP with BoltzTraP2 repeated 131 cells of up to 8 atoms within a median 2.5% for equal paths and 5% for equal times, though a tenth were over about 20% off, and the worst 73%. The finer settings moved the mean transverse magnetoresistance at 100 T nm by a median 0.3% of itself and up to 20%, where it's over 0.001%. HSE06's k-mesh is twice as coarse as the others', and neither it nor the phonons' meshes were tested.", "lab_check": "Our Hall coefficients missed their lab check, which was fixed beforehand for equal paths. In 15 nonmagnetic compounds at room temperature, two of them silicides and none an aluminide, the main method's differed from the measured ones by a median 59%, with one sign wrong, and 5 of 14 elements' signs were wrong too. For equal times the compounds' differed by 57%, with no sign wrong. With the phonons' own scattering they differed by 39%, with no sign wrong, in the 14 that gave a value. Most of the measurements are of films or were read off figures, and three doubtful ones were left out. Other studies of three of our worst misses, which we looked for only afterwards, differ from those used by up to tenfold and lie nearer to ours, so these figures may overstate our errors up to twofold.", "doubts": ["Some of these results are doubtful; see the notes after them."], "with_the_phonons'_scattering": "Its phonons weren't calculated, so its stability is unchecked too.", "Hall_coefficient_at_295_K_for_assumed_scattering_1e-10_m3_C": {"r²SCAN": {"equal_mean_free_paths": {"field along a": -1.31, "field along b": 1.19, "field along c": 3.27, "mean": 1.05}, "equal_relaxation_times": {"field along a": -4.6, "field along b": -2.88, "field along c": -0.094, "mean": -2.52}}, "PBEsol": {"equal_mean_free_paths": {"field along a": -2.42, "field along b": 0.963, "field along c": 3.67, "mean": 0.737}, "equal_relaxation_times": {"field along a": -5.91, "field along b": -3.28, "field along c": 0.578, "mean": -2.87}}, "LAK": {"equal_mean_free_paths": {"field along a": -0.679, "field along b": 1.34, "field along c": 3.16, "mean": 1.27}, "equal_relaxation_times": {"field along a": -3.79, "field along b": -2.45, "field along c": -0.475, "mean": -2.24}}, "HSE06": {"equal_mean_free_paths": {"field along a": 0.898, "field along b": 1.72, "field along c": 1.57, "mean": 1.4}, "equal_relaxation_times": {"field along a": -2.66, "field along b": -2.43, "field along c": -3.71, "mean": -2.93}}, "r²SCAN with spin–orbit coupling": {"equal_mean_free_paths": {"field along a": -1.15, "field along b": 1.43, "field along c": 3.65, "mean": 1.31}, "equal_relaxation_times": {"field along a": -4.45, "field along b": -3.03, "field along c": 0.947, "mean": -2.18}}}, "its_mean_for_equal_paths": {"sign": "All 5 methods with a value have it positive, though they share that assumption.", "range_across_methods_1e-10_m3_C": 0.663, "as_percent_of_their_mean_size": 57.0, "equal_times_give_the_opposite_sign_in": ["r²SCAN", "PBEsol", "LAK", "HSE06", "r²SCAN with spin–orbit coupling"]}, "by_band_in_r²SCAN_for_equal_paths": {"about": "The bands near the Fermi level, upwards in energy, but for those with next to no part. Two that a screw axis sticks together on a face of the zone count as one.", "bands": [{"percent_of_the_conductivity": 49.7, "part_of_the_mean_Hall_coefficient_1e-10_m3_C": 7.41}, {"percent_of_the_conductivity": 50.3, "part_of_the_mean_Hall_coefficient_1e-10_m3_C": -6.36}]}, "magnetoresistance": {"about": "The rise of the resistivity in a field, in % and to no finer than 0.001, for equal paths. It depends only on the field times the path. A mean is over fields and currents along x, y and z. These values have no lab check.", "transverse_mean": {"r²SCAN": {"100 T nm": 1.5, "1000 T nm": 39.0}, "PBEsol": {"100 T nm": 1.6, "1000 T nm": 42.0}, "LAK": {"100 T nm": 1.5, "1000 T nm": 39.0}, "HSE06": {"100 T nm": 1.4, "1000 T nm": 41.0}, "r²SCAN with spin–orbit coupling": {"100 T nm": 1.2, "1000 T nm": 39.0}}, "longitudinal_mean": {"r²SCAN": {"100 T nm": 0.48, "1000 T nm": 9.5}, "PBEsol": {"100 T nm": 0.55, "1000 T nm": 11.0}, "LAK": {"100 T nm": 0.46, "1000 T nm": 9.2}, "HSE06": {"100 T nm": 0.35, "1000 T nm": 6.9}, "r²SCAN with spin–orbit coupling": {"100 T nm": 0.29, "1000 T nm": 7.4}}, "in_r²SCAN_at_100_T_nm": {"field along x": {"current along x": 0.49, "current along y": 2.1, "current along z": 1.2}, "field along y": {"current along x": 1.2, "current along y": 0.49, "current along z": 1.0}, "field along z": {"current along x": 1.3, "current along y": 2.4, "current along z": 0.46}}}, "Fermi_surface": {"r²SCAN": {"rho_lambda_1e-16_ohm_m2": {"along a": 45.0, "along b": 20.0, "along c": 21.1, "mean": 25.1}, "mean_speed_1e5_m_s": 4.28, "ballistic_conductance_1e15_S_m2": {"(001)": 0.321, "(100)": 0.196, "(010)": 0.335, "(110)": 0.251, "(101)": 0.263, "(011)": 0.343, "(111)": 0.282}}, "PBEsol": {"rho_lambda_1e-16_ohm_m2": {"along a": 41.6, "along b": 20.5, "along c": 20.0, "mean": 24.4}, "mean_speed_1e5_m_s": 3.99, "ballistic_conductance_1e15_S_m2": {"(001)": 0.338, "(100)": 0.207, "(010)": 0.333, "(110)": 0.258, "(101)": 0.274, "(011)": 0.348, "(111)": 0.291}}, "LAK": {"rho_lambda_1e-16_ohm_m2": {"along a": 46.1, "along b": 19.7, "along c": 22.0, "mean": 25.4}, "mean_speed_1e5_m_s": 4.31, "ballistic_conductance_1e15_S_m2": {"(001)": 0.31, "(100)": 0.192, "(010)": 0.339, "(110)": 0.25, "(101)": 0.257, "(011)": 0.34, "(111)": 0.278}}, "HSE06": {"rho_lambda_1e-16_ohm_m2": {"along a": 57.9, "along b": 20.3, "along c": 25.1, "mean": 28.2}, "mean_speed_1e5_m_s": 4.94, "ballistic_conductance_1e15_S_m2": {"(001)": 0.276, "(100)": 0.166, "(010)": 0.324, "(110)": 0.226, "(101)": 0.222, "(011)": 0.314, "(111)": 0.248}}, "r²SCAN with spin–orbit coupling": {"rho_lambda_1e-16_ohm_m2": {"along a": 47.2, "along b": 22.0, "along c": 23.0, "mean": 27.2}, "mean_speed_1e5_m_s": 3.94, "ballistic_conductance_1e15_S_m2": {"(001)": 0.292, "(100)": 0.184, "(010)": 0.305, "(110)": 0.231, "(101)": 0.245, "(011)": 0.314, "(111)": 0.262}}}, "at_0_K": {"Hall_coefficient_1e-10_m3_C": {"r²SCAN": {"equal_mean_free_paths": {"field along a": -1.87, "field along b": 1.38, "field along c": 3.73, "mean": 1.08}, "equal_relaxation_times": {"field along a": -5.1, "field along b": -2.4, "field along c": 0.481, "mean": -2.34}}}, "largest_change_of_a_component_with_finer_meshes_and_sheets_in_r²SCAN": {"equal_mean_free_paths": {"1e-10_m3_C": 0.004, "percent_of_the_largest_component": 0.1}, "equal_relaxation_times": {"1e-10_m3_C": 0.007, "percent_of_the_largest_component": 0.1}}}, "copper_calculated_likewise": {"Hall_coefficient_at_295_K_1e-10_m3_C": {"with_the_phonons'_scattering": {"r²SCAN": -0.399, "PBEsol": -0.389, "RPBE": -0.477}, "equal_mean_free_paths": {"r²SCAN": -0.357, "PBEsol": -0.358, "LAK": -0.35, "HSE06": -0.375}, "equal_relaxation_times": {"r²SCAN": -0.452, "PBEsol": -0.453, "LAK": -0.444, "HSE06": -0.472}}, "transverse_magnetoresistance_at_100_T_nm_percent": {"r²SCAN": 0.027, "PBEsol": 0.027, "LAK": 0.027, "HSE06": 0.028}}, "structure_in_r²SCAN": {"conventional_cell": {"lengths_A": [6.5783, 9.1827, 10.1865], "angles_deg": [90.0, 90.0, 90.0]}, "primitive_vectors_A": [[0.0, 4.5913, 5.0932], [3.2892, 0.0, 5.0932], [3.2892, 4.5913, 0.0]], "fractional_sites": [["La", 0.75, 0.75, 0.75], ["La", 0.5, 0.5, 0.5], ["Os", 0.1134, 0.1134, 0.3866], ["Os", 0.3866, 0.3866, 0.1134], ["Os", 0.1366, 0.1366, 0.8634], ["Os", 0.8634, 0.8634, 0.1366], ["B", 0.0692, 0.4308, 0.0692], ["B", 0.4308, 0.0692, 0.4308], ["B", 0.1808, 0.8192, 0.1808], ["B", 0.8192, 0.1808, 0.8192]]}, "notes_on_the_results": {"doubts": ["In HSE06 the program warned of a possible lower state, with a gap or unpaired spins, though true metals can get that warning too. None was searched for.", "The mean Hall coefficient's sign depends on the scattering: r²SCAN's for equal paths is the opposite of that for equal times, and so may be wrong.", "In r²SCAN its bands' parts of the mean Hall coefficient for equal paths nearly cancel, so unequal scattering could change even its sign.", "In r²SCAN its ρλ differs 2.2-fold between directions, so a polycrystal's Hall coefficient can lie far from this mean."]}, "run_times": ["r²SCAN relaxation of the crystal, with a search for lower electronic states, in our DFT code (10 atoms): 310 s on 32 vCPUs (Intel Xeon).", "r²SCAN Fermi sheets at 295 K, with their orbits in a magnetic field, in our DFT code (10 atoms): 201 s on 16 vCPUs (Intel Xeon).", "r²SCAN Fermi sheets at 0 K, with their orbits in a magnetic field, in our DFT code, 2 runs (10 atoms): 36 to 144 s each on 16 vCPUs (AMD EPYC, Intel Xeon).", "PBEsol Fermi sheets at 295 K, with their orbits in a magnetic field, in our DFT code (10 atoms): 99 s on 16 vCPUs (AMD EPYC).", "LAK Fermi sheets at 295 K, with their orbits in a magnetic field, in our DFT code (10 atoms): 318 s on 16 vCPUs (Intel Xeon).", "HSE06 Fermi sheets at 295 K, with their orbits in a magnetic field, in our DFT code (10 atoms): 329 s on 16 vCPUs (Intel Xeon).", "r²SCAN with spin–orbit coupling Fermi sheets at 295 K, with their orbits in a magnetic field, in our DFT code (10 atoms): 266 s on 16 vCPUs (Intel Xeon)."]}